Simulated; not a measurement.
{"material": "amorphous SiO₂/largely crystalline HfO₂ with an oxide layer of 75% Tc and 25% Ge", "family": "dipole layers between amorphous silica and largely crystalline hafnia", "design": {"dopant": "Ge", "codopant": "Tc", "share": 75}, "added_cations_1e14_per_cm2": {"Ge": 1.81, "Tc": 5.44}, "method": "Learned potentials made this structure. NEP89 quenched the two films, and PET-MAD relaxed them, and then, with every mass set to 25 u, melted the middle of the stack at 5000 K, held it at 3200 K for 4.5 ps, cooled it to 1400 K in 9 ps and then to 100 K, and relaxed it. r²SCAN at 500 eV (PAW, Γ point, dipole correction) then relaxed it for up to 12 steps, towards 0.12 eV/Å. Atoms tagged 0 stayed where the potentials put them, and those tagged 2 moved as one body. The undoped stacks' and crystalline oxides' values were calculated beforehand in the DFT code, with the same PAW files. A threshold shift is the vacuum step of a blank, which is the same stack with a layer of HfO₂, less this stack's. In trials with Tc alone, no chain of bonds joined the silica to the hafnia in 8 of 11 cells. The shift of such a cell is that of two separate faces with the oxide between them, and not of a bonded gate stack.", "check_against_measurements": "This method missed its check: for six elements, differences between mean shifts were 0.32 V off, where 0.25 was allowed and predicting no change gives 0.44. That supports a large change's direction, and not its size. The other quantities are unchecked. No measured shift was compared for Ge. No measured shift was compared for Tc.", "limits": "There is no silicon channel, gate metal or fixed charge, and the layer was put at the interface by hand. The potentials have no explicit long-range electrostatics. PET-MAD's energies favour large dipoles more than r²SCAN's do, so it probably exaggerates differences between layers. The slab's free faces can set its gap. The melt's height is fixed by an assumed volume for each oxide, which the added thickness mostly repeats.", "note": "This is one small glass. Its step scatters from glass to glass by 0.6 to 1.2 V, depending on the layer, so only the mean of many is a prediction. A state's shares are as the DFT code divides it among the atoms, and another division would give other shares.", "zero_of_the_shifts": "The blank only adds HfO₂ to HfO₂, which should shift nothing, yet its vacuum step lies 0.26 ± 0.05 V from that of the stack with no layer, for an unknown cause. So the zero of these shifts is unsure by about that much, and those from the blank were mostly more negative than the measured ones.", "r2SCAN": {"vacuum_step_hafnia_less_silica_eV": -1.631, "slab_gap_eV": 0.658, "highest_filled_state_shares": {"O": 0.93, "Si": 0.0, "Hf": 0.06, "Tc": 0.01, "Ge": 0.0}, "lowest_empty_state_shares": {"O": 0.48, "Si": 0.0, "Hf": 0.02, "Tc": 0.49, "Ge": 0.0}, "threshold_shift_V": 0.106, "largest_force_left_eV_per_angstrom": 0.107, "dopants": {"Ge": {"effective_coordination_number": 4.39, "oxygen_bond_angstrom": 1.787, "share_of_its_oxygens_on_Si": 0.0, "share_of_its_oxygens_on_Hf": 0.88}, "Tc": {"effective_coordination_number": 3.94, "oxygen_bond_angstrom": 1.722, "share_of_its_oxygens_on_Si": 0.0, "share_of_its_oxygens_on_Hf": 0.52}}, "Si_O_Si_bridges": 48, "oxygens_on_one_Si": 0, "O_O_bonds": 0}, "structure_from_the_learned_potentials": {"cell_angstrom": [10.5, 10.5, 32.0], "elements": "O Si Si O O O Si O O O O Si O Si Si O Si Si O O O Si Si O O O O O O O O O Si O O O Si Si O O O Si O O O O Si O Si O Si O O O O Si O O Si Si O O Si Si O O Si O Si O O O Hf O O Hf O O Hf O O O Hf Hf Hf O O Hf O O Hf O O Hf O O O Hf O O O O O O Hf Hf O O O O O O O O O O O Hf Hf O O O O O O Hf Hf O O Hf O O Hf Hf Hf O O O O Hf O Hf Hf Hf O Tc O Tc O O O O O Ge O O Tc Ge O O O O O O O O O Tc O O O Tc O Tc O O O", "tags": "110111100111101011111011101101111001010000000011000001100111110010010000122122112221122122111222111111122111211212221221112122122211222221111221111111111111111111111111111111111", "positions_angstrom": [[1.598, 2.612, 9.859], [1.821, 8.146, 9.58], [0.545, 3.571, 9.043], [0.566, 2.48, 12.319], [10.3, 4.413, 10.226], [8.29, 2.703, 12.078], [4.845, 2.53, 11.76], [4.433, 6.752, 5.456], [5.133, 9.379, 5.952], [8.404, 9.687, 10.7], [4.858, 5.494, 9.695], [9.563, 5.62, 11.018], [9.237, 0.5, 12.852], [8.955, 9.348, 7.092], [5.528, 10.201, 12.26], [5.259, 4.156, 5.512], [0.296, 7.942, 12.031], [8.449, 9.672, 12.328], [1.622, 8.638, 12.684], [5.066, 2.085, 10.187], [8.313, 5.22, 11.999], [8.358, 6.497, 8.346], [2.728, 9.562, 11.889], [5.858, 3.749, 12.182], [3.274, 2.93, 11.918], [4.256, 7.725, 7.893], [8.925, 6.569, 9.856], [0.161, 6.325, 11.991], [6.817, 6.023, 8.27], [5.308, 1.262, 12.67], [9.415, 8.439, 12.723], [6.91, 9.578, 12.863], [5.862, 0.804, 9.554], [9.848, 2.943, 8.068], [9.446, 10.3, 8.306], [4.15, 9.439, 12.668], [4.066, 5.213, 5.89], [1.911, 2.167, 11.415], [5.896, 3.523, 7.922], [5.955, 1.586, 5.997], [10.474, 4.151, 5.779], [6.244, 3.152, 6.376], [1.408, 8.662, 8.129], [2.59, 8.597, 5.889], [10.284, 9.016, 6.167], [8.441, 7.936, 7.666], [7.377, 3.951, 11.626], [9.81, 1.341, 10.422], [6.064, 0.06, 6.61], [7.864, 3.404, 6.19], [1.165, 8.214, 6.596], [2.559, 4.74, 5.442], [1.379, 4.453, 7.945], [7.425, 1.191, 9.363], [2.222, 0.591, 11.685], [1.242, 4.994, 6.394], [0.971, 6.608, 6.425], [2.477, 6.648, 9.455], [9.624, 1.806, 11.976], [8.784, 0.365, 9.652], [5.651, 10.124, 10.64], [7.177, 4.093, 10.025], [9.262, 3.897, 6.854], [3.867, 6.323, 8.683], [2.93, 9.016, 10.369], [5.434, 0.229, 8.11], [4.122, 8.143, 6.295], [0.46, 8.291, 10.444], [6.134, 4.733, 8.983], [9.126, 5.378, 7.496], [7.634, 10.082, 6.453], [3.843, 5.244, 7.489], [3.955, 7.575, 21.257], [5.512, 7.649, 24.741], [5.511, 10.372, 24.548], [3.592, 1.97, 21.077], [9.012, 7.648, 24.74], [7.264, 5.162, 26.502], [0.11, 7.498, 21.099], [0.271, 9.082, 22.556], [9.014, 10.372, 24.548], [0.261, 2.721, 26.552], [9.012, 3.869, 26.129], [9.099, 4.867, 22.495], [5.433, 10.131, 22.377], [3.761, 5.163, 26.503], [9.01, 2.398, 24.74], [4.452, 5.142, 19.318], [3.761, 7.971, 26.555], [7.261, 2.721, 26.558], [8.967, 10.061, 22.46], [5.621, 6.127, 20.832], [10.346, 1.183, 22.895], [9.013, 9.118, 26.131], [0.262, 7.97, 26.554], [0.262, 10.413, 26.505], [0.372, 3.761, 22.88], [2.122, 4.897, 22.337], [3.777, 10.382, 20.937], [8.977, 8.661, 20.868], [7.318, 3.596, 22.118], [3.879, 6.246, 22.918], [8.882, 6.105, 20.976], [0.261, 5.163, 26.503], [2.012, 3.868, 26.129], [7.296, 7.491, 21.216], [9.038, 4.731, 18.499], [5.639, 8.653, 20.901], [7.262, 10.411, 26.505], [0.27, 6.307, 22.841], [1.613, 0.988, 21.151], [9.013, 5.122, 24.545], [4.886, 3.648, 20.523], [2.013, 10.371, 24.548], [5.512, 5.123, 24.546], [5.512, 2.398, 24.742], [3.897, 8.836, 22.911], [5.512, 3.869, 26.13], [7.261, 6.534, 25.029], [3.956, 0.789, 16.28], [2.058, 8.252, 21.084], [7.394, 7.418, 18.991], [2.012, 2.397, 24.74], [1.95, 3.299, 20.992], [3.762, 2.722, 26.555], [3.761, 1.282, 25.031], [5.382, 4.778, 22.408], [7.262, 7.97, 26.556], [2.011, 5.122, 24.546], [2.012, 9.118, 26.13], [10.11, 0.719, 15.669], [8.464, 8.479, 16.704], [0.261, 6.533, 25.028], [5.513, 9.119, 26.131], [0.26, 1.282, 25.03], [2.011, 7.649, 24.738], [3.762, 10.412, 26.506], [5.838, 7.87, 16.705], [3.798, 1.054, 22.962], [7.459, 4.064, 17.537], [3.682, 7.378, 18.972], [7.261, 1.283, 25.031], [3.761, 6.534, 25.028], [2.214, 9.924, 22.383], [9.663, 3.17, 20.813], [8.605, 1.202, 16.248], [2.184, 7.857, 16.676], [2.217, 8.207, 18.306], [0.645, 7.749, 18.95], [8.563, 0.829, 20.724], [5.916, 2.561, 17.216], [0.769, 3.29, 18.442], [0.818, 5.26, 16.418], [10.276, 4.341, 19.583], [5.652, 10.447, 18.243], [3.692, 1.879, 18.873], [4.8, 1.26, 17.646], [0.562, 2.336, 21.749], [7.336, 2.894, 19.472], [3.098, 5.722, 20.726], [7.265, 8.945, 22.719], [5.796, 1.271, 20.907], [7.242, 6.114, 22.892], [2.398, 9.865, 18.444], [3.19, 4.593, 17.725], [1.96, 2.848, 15.874], [8.531, 0.92, 17.918], [7.341, 7.357, 17.246], [0.719, 5.493, 20.422], [8.393, 2.99, 16.032], [7.348, 0.377, 15.48], [1.684, 3.984, 17.06], [7.793, 5.819, 16.439], [7.384, 2.071, 21.004], [7.289, 1.039, 22.864], [5.965, 5.202, 18.1], [3.743, 3.655, 22.721]]}, "structure_after_r2SCAN": {"cell_angstrom": [10.5, 10.5, 32.0], "elements": "O Si Si O O O Si O O O O Si O Si Si O Si Si O O O Si Si O O O O O O O O O Si O O O Si Si O O O Si O O O O Si O Si O Si O O O O Si O O Si Si O O Si Si O O Si O Si O O O Hf O O Hf O O Hf O O O Hf Hf Hf O O Hf O O Hf O O Hf O O O Hf O O O O O O Hf Hf O O O O O O O O O O O Hf Hf O O O O O O Hf Hf O O Hf O O Hf Hf Hf O O O O Hf O Hf Hf Hf O Tc O Tc O O O O O Ge O O Tc Ge O O O O O O O O O Tc O O O Tc O Tc O O O", "tags": "110111100111101011111011101101111001010000000011000001100111110010010000122122112221122122111222111111122111211212221221112122122211222221111221111111111111111111111111111111111", "positions_angstrom": [[1.602, 2.614, 9.861], [1.828, 8.149, 9.577], [0.545, 3.571, 9.043], [0.577, 2.478, 12.319], [10.301, 4.408, 10.23], [8.298, 2.698, 12.064], [4.852, 2.534, 11.758], [4.433, 6.752, 5.456], [5.133, 9.379, 5.952], [8.412, 9.695, 10.702], [4.858, 5.491, 9.695], [9.569, 5.622, 11.012], [9.254, 0.505, 12.848], [8.955, 9.348, 7.092], [5.533, 10.204, 12.26], [5.259, 4.156, 5.512], [0.301, 7.948, 12.027], [8.458, 9.68, 12.327], [1.628, 8.642, 12.683], [5.069, 2.088, 10.187], [8.324, 5.213, 12.0], [8.358, 6.497, 8.346], [2.734, 9.564, 11.888], [5.87, 3.747, 12.186], [3.281, 2.932, 11.921], [4.256, 7.725, 7.893], [8.93, 6.572, 9.857], [0.167, 6.331, 11.985], [6.817, 6.023, 8.27], [5.309, 1.266, 12.67], [9.42, 8.443, 12.721], [6.92, 9.6, 12.87], [5.864, 0.805, 9.552], [9.848, 2.943, 8.068], [9.446, 10.3, 8.306], [4.157, 9.442, 12.67], [4.066, 5.213, 5.89], [1.921, 2.167, 11.413], [5.896, 3.523, 7.922], [5.955, 1.586, 5.997], [10.474, 4.151, 5.779], [6.244, 3.152, 6.376], [1.408, 8.662, 8.129], [2.59, 8.597, 5.889], [10.284, 9.016, 6.167], [8.441, 7.936, 7.666], [7.386, 3.949, 11.619], [9.819, 1.34, 10.414], [6.064, 0.06, 6.61], [7.864, 3.404, 6.19], [1.165, 8.214, 6.596], [2.559, 4.74, 5.442], [1.379, 4.453, 7.945], [7.427, 1.193, 9.366], [2.232, 0.591, 11.671], [1.242, 4.994, 6.394], [0.971, 6.608, 6.425], [2.476, 6.648, 9.454], [9.637, 1.808, 11.964], [8.787, 0.367, 9.649], [5.657, 10.129, 10.642], [7.18, 4.093, 10.023], [9.262, 3.897, 6.854], [3.867, 6.323, 8.683], [2.938, 9.013, 10.372], [5.434, 0.229, 8.11], [4.122, 8.143, 6.295], [0.468, 8.303, 10.444], [6.134, 4.733, 8.983], [9.126, 5.378, 7.496], [7.634, 10.082, 6.453], [3.843, 5.244, 7.489], [4.068, 7.623, 21.301], [5.638, 7.711, 24.798], [5.637, 10.434, 24.605], [3.694, 1.998, 21.124], [9.138, 7.71, 24.797], [7.39, 5.224, 26.559], [0.24, 7.553, 21.133], [0.385, 9.132, 22.621], [9.14, 10.434, 24.605], [0.387, 2.784, 26.609], [9.138, 3.932, 26.186], [9.243, 4.943, 22.552], [5.538, 10.16, 22.448], [3.887, 5.225, 26.56], [9.136, 2.46, 24.797], [4.602, 5.143, 19.408], [3.887, 8.033, 26.612], [7.387, 2.783, 26.615], [9.102, 10.117, 22.51], [5.745, 6.17, 20.886], [10.454, 1.246, 22.948], [9.139, 9.181, 26.188], [0.388, 8.033, 26.611], [0.389, 10.475, 26.562], [0.502, 3.818, 22.944], [2.252, 4.944, 22.399], [3.885, 10.429, 20.989], [9.108, 8.72, 20.915], [7.467, 3.634, 22.156], [4.004, 6.301, 22.967], [9.003, 6.164, 21.02], [0.387, 5.225, 26.56], [2.138, 3.931, 26.186], [7.419, 7.55, 21.26], [9.137, 4.774, 18.565], [5.75, 8.702, 20.966], [7.388, 10.474, 26.562], [0.386, 6.367, 22.888], [1.733, 1.031, 21.225], [9.14, 5.184, 24.602], [5.052, 3.667, 20.614], [2.139, 10.434, 24.605], [5.638, 5.185, 24.603], [5.638, 2.46, 24.799], [4.018, 8.887, 22.975], [5.638, 3.931, 26.186], [7.387, 6.596, 25.086], [4.149, 0.831, 16.326], [2.18, 8.303, 21.172], [7.497, 7.478, 19.033], [2.138, 2.459, 24.797], [2.085, 3.341, 21.054], [3.888, 2.784, 26.612], [3.888, 1.344, 25.088], [5.502, 4.836, 22.486], [7.388, 8.033, 26.613], [2.137, 5.185, 24.603], [2.138, 9.181, 26.187], [10.297, 0.836, 15.636], [8.535, 8.593, 16.753], [0.387, 6.595, 25.085], [5.639, 9.181, 26.188], [0.386, 1.345, 25.086], [2.137, 7.711, 24.795], [3.888, 10.475, 26.563], [5.916, 7.926, 16.749], [3.953, 1.109, 23.011], [7.592, 4.167, 17.536], [3.82, 7.443, 19.04], [7.387, 1.345, 25.088], [3.887, 6.596, 25.085], [2.324, 9.966, 22.456], [9.795, 3.214, 20.859], [8.798, 1.277, 16.26], [2.372, 7.765, 16.679], [2.384, 8.222, 18.282], [0.842, 7.752, 18.99], [8.688, 0.889, 20.775], [6.089, 2.605, 17.28], [0.891, 3.352, 18.494], [0.937, 5.245, 16.403], [10.39, 4.395, 19.64], [5.819, 10.5, 18.32], [3.857, 1.942, 18.918], [4.972, 1.302, 17.7], [0.683, 2.398, 21.806], [7.473, 2.914, 19.55], [3.23, 5.75, 20.773], [7.394, 9.016, 22.764], [5.932, 1.274, 20.926], [7.37, 6.17, 22.941], [2.535, 9.888, 18.358], [3.286, 4.683, 17.794], [2.152, 2.849, 15.973], [8.758, 0.976, 17.93], [7.431, 7.456, 17.287], [0.835, 5.534, 20.497], [8.551, 3.065, 16.077], [7.542, 0.46, 15.487], [1.818, 4.02, 17.107], [7.914, 5.923, 16.482], [7.48, 2.101, 21.068], [7.422, 1.13, 22.904], [6.09, 5.244, 18.163], [3.865, 3.72, 22.8]]}, "run_times": ["melt and quench of 2 cells with the learned potential PET-MAD, 64 runs (177 atoms): 2,318 to 9,558 s each on 4 vCPUs (AMD EPYC, Intel Xeon).", "r²SCAN relaxation, 124 runs (177 atoms): 171 to 2,116 s each on 16 vCPUs (AMD EPYC, Intel Xeon).", "HSE06 single point, 3 runs (177 atoms): 938 to 993 s each on 16 vCPUs (AMD EPYC)."]}